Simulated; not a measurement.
{"formula": "Ti3Ta2NbC6", "space_group": "C2/m", "property": "orbital make-up of the electronic states", "method": {"name": "r²SCAN, with Löwdin's projections of the states", "program": "our DFT code", "known_error": "In our tests on 61 crystals, our DFT code and VASP agreed within 0.05 eV on a centre and 1 point on a share nine times in ten, but another choice of orbitals often changes a share by 10 to 60% of itself, and typically moves a centre by 0.1 eV, or by 0.3 for an early metal's d and 0.7 for a metal's p."}, "notes": ["Our DFT code projects the states on free atoms' orbitals, made orthogonal by Löwdin's method, and our own script averages over energy, so counts and shares are approximate.", "A shell's centre is the mean energy of the middle 80% of its filled states, over all its element's atoms, and its marks are the means around their 10% and 90% points. Its count includes its share of the bonds, so a formally empty shell has one too.", "Energies are from the Fermi level, and states are counted down to −17 eV. A shell may have gaps between its marks, so its centre is a mean and needn't be a level. Weight in a distant band can pull a mark far out, and the centre too.", "Densities of states are of both spins, and are converged to about 5%, except beside narrow peaks and in dips. Those at the Fermi level are averaged over about 0.1 eV, so beside a steep edge they take in its tail.", "The rest of the states lies in shells that aren't named, such as most elements' outer s, or in no orbital, as between the atoms. Most metals' empty p shells aren't projected on, so their neighbours' counts and shares take in part of that weight.", "These states are calculated without spin–orbit coupling, which would split Ta 5d."], "values": {"filled_shells": {"Ti 3d": {"electrons_per_atom": 2.7, "centre_eV": -3.74, "lower_mark_eV": null, "upper_mark_eV": -1.1}, "Ta 5d": {"electrons_per_atom": 3.7, "centre_eV": null, "lower_mark_eV": null, "upper_mark_eV": -1.9}, "Nb 4d": {"electrons_per_atom": 3.9, "centre_eV": null, "lower_mark_eV": null, "upper_mark_eV": -1.4}, "C 2p": {"electrons_per_atom": 3.4, "centre_eV": -4.12, "lower_mark_eV": -6.1, "upper_mark_eV": -1.9}}, "states_at_the_fermi_level_per_eV_per_atom": 0.29, "mean_states_per_eV_per_atom_in_ranges_from_the_fermi_level": {"−1.5 to 0 eV": 0.19, "−0.3 to 0 eV": 0.28, "0 to 0.3 eV": 0.28, "0 to 1.5 eV": 0.39}, "shares_at_the_fermi_level_percent": {"Ti 3d": 36, "C 2p": 25, "Ta 5d": 20, "Nb 4d": 15, "the rest": 4}, "states_at_the_fermi_level_per_eV_per_atom_of_its_element": {"Ti 3d": 0.41, "Ta 5d": 0.35, "Nb 4d": 0.52, "C 2p": 0.15}}, "structure": {"cell": {"a": 5.399, "b": 9.348, "c": 5.383, "beta": 109.55}, "sites": [["Ti", "2a", 0, 0, 0], ["Ti", "4g", 0, 0.3333, 0], ["Ta", "4h", 0, 0.167, 0.5], ["Nb", "2d", 0, 0.5, 0.5], ["C", "4i", 0.2495, 0, 0.7541], ["C", "8j", 0.2477, 0.1677, 0.2462]], "relaxed_in": "r²SCAN", "starting_structure": "a calculated one from the Alexandria database"}, "ground_state": {"method": "r²SCAN", "program": "our DFT code", "energy_above_hull_meV_per_atom": 8, "magnetic_order": "none"}, "notes_on_the_results": {"notes": ["Part of Ta 5d lies far down, among the s bands, which pull its lower mark down to −11.2 eV, and can pull its centre too, which comes out at −5.03 eV, so neither is given as a value.", "Part of Nb 4d lies far down, among the s bands, which pull its lower mark down to −10.7 eV, and can pull its centre too, which comes out at −4.75 eV, so neither is given as a value.", "Part of Ti 3d lies far down, among the s bands, which pull its lower mark down to −8.7 eV, so that isn't given as a value.", "Within 1.5 eV of the Fermi level the density of states, per eV and atom and averaged over about 0.1 eV, is highest (0.55) at the upper end of that range. Within 1.5 eV of the Fermi level it is lowest (0.12) at −1.35 eV."]}, "run_times": {"this_property": ["Our DFT code, r²SCAN single point with density of states (12 atoms, 448 k-points, 2,925-point k-mesh for the density of states): 59 s on 16 vCPUs (AMD EPYC)."]}}